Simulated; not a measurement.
{"formula": "K3YV2O8", "space_group": "P-3m1", "property": "band gap", "method": {"name": "HSE06, without phonons or spin–orbit coupling, but for the values that name the coupling", "program": "dft"}, "notes": ["The remaining notes are on the crystal's structure and ground state.", "A real form can lie above another if it is made at high pressure or temperature. DFT can also misrank two forms, as r²SCAN puts rutile above anatase, and hcp Co above bcc."], "values": {"band_gap_eV": 4.98, "gap_type": "indirect", "valence_top_at": "M", "conduction_bottom_at": "Γ", "least_direct_gap_eV": 5.1, "least_direct_gap_at": "Γ", "band_gap_with_spin_orbit_eV": 4.97}, "structure": {"cell": {"a": 5.919, "c": 7.523}, "sites": [["K", "1a", 0, 0, 0], ["K", "2d", "1/3", "2/3", 0.3178], ["Y", "1b", 0, 0, 0.5], ["V", "2d", "1/3", "2/3", 0.7608], ["O", "2d", "1/3", "2/3", 0.9794], ["O", "6i", 0.1751, 0.8249, 0.679]], "relaxed_in": "r²SCAN", "starting_structure": "a measured one from the Crystallography Open Database"}, "ground_state": {"method": "r²SCAN", "program": "dft", "energy_above_hull_meV_per_atom": 6, "band_gap_eV": 3.8, "magnetic_order": "none"}, "notes_on_the_results": {"notes": ["The gap with spin–orbit coupling is HSE06's, less the 0.01 eV that the coupling takes from the gap in r²SCAN on this structure.", "The remaining notes are on the crystal's structure and ground state.", "The crystal lies 6 meV per atom above another structure of this formula, one built by analogy with a form of K₃NdV₂O₈, in space group P2_1/m."], "on_the_method": {"known_error": "In our tests on 35 oxides of early transition metals to which it gave over 4 eV, HSE06's gap was always wider than the measured one, mostly an edge of absorption, by 1.0 eV on average."}}, "run_times": {"this_property": ["HSE06 single point with band energies (14 atoms, 36 k-points, bands at 4 k-points): 17 s on 16 vCPUs (AMD EPYC).", "r²SCAN+SOC single point with band energies (14 atoms, 48 k-points, with a search for the band edges over many further k-points): 9 s on 16 vCPUs (AMD EPYC).", "Together these used 6.9 vCPU-minutes.", "Of these, the runs added for a study of the band edges with spin–orbit coupling (methods run: r²SCAN+SOC) used 2.4 vCPU-minutes.", "A calculation may also rest on runs that weren't added for it."]}}